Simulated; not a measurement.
{"defect": "a vacancy of O", "passivant": "2 H", "place": "5.2 Å into the amorphous SiO₂ from interface 1, Si(001) under SiO₂", "stack": "SiO₂ on Si(001) (model 2)", "series": ["the passivants of one O vacancy (at O216, a vacancy of O) in a stack of SiO₂ on Si(001) (model 2), by the passivant", "2 H at the O vacancy of amorphous SiO₂ in a stack of SiO₂ on Si(001) (model 2), by its depth at interface 1, Si(001) under SiO₂"], "model": "The clean cell has 257 atoms and is 12.2 × 12.2 Å in the plane. It repeats 18 Å of Si and 12 Å of amorphous SiO₂, with no vacuum. In the plane the Si has r²SCAN's lattice constant (a = 5.444 Å). The film is one small, fully bonded network of about 2.2 g/cm³, which stands in for the glass. The channel's atoms with one, two and three bonds to O number 5, 4 and 3 at interface 1, and 3, 4 and 5 at interface 2. The cell is one of 48 networks that were annealed by switching bonds under a model of springs, with six H atoms on chosen sorts of site. The learned potential PET-MAD relaxed the lowest, and r²SCAN chose among eight for a low energy, a clean gap, a small field in the channel and a usual density. The cell was aged until 47 anneals and pushes with PET-MAD proposed nothing that r²SCAN put 0.01 eV lower. r²SCAN then relaxed its atoms and its period. A real interface has many local structures, and this is only one.", "method": "Plane-wave PAW DFT in our DFT code, with waves that fade out about a cutoff of 510 eV and end at 561, the one k-point (¼, ¼, ¼) and 0.01 eV of Gaussian smearing. The meta-GGA r²SCAN and the screened hybrid HSE06 each relaxed all the atoms, at a fixed lattice. The learned potential PET-MAD, which knows no charge, relaxed 48 starts of the bare defect and 52 with the passivant, and proposed their forms. Rough neutral single points, and then the relaxed states' orbitals, suggested which charges could be stable with the Fermi level between about -1.6 and 2.7 eV on HSE06's scale below. No charge past ±4 was tried, nor past ±2 in a cell that differs from the clean one only by an O atom or an added H. r²SCAN relaxed the likeliest forms, and any that were built by rule, with the charge +2, +1 or 0 when bare and +4, +2, +1 or 0 with the passivant. In each charge that the bare defect or the passivated one held, it also relaxed any new form among the lowest two that another learned potential found from those forms and 32 or more distortions. For the bare and the passivated defect that search had two rounds, whose starts and forms are counted together, repeats included. The second had more and other distortions, and handed up to twice as many forms to r²SCAN. HSE06 relaxed the lowest of them, and further starts. Each charge's lowest state was then solved again with a free spin and a search for lower electronic states. A charge counts only if it stays at the defect, and its periodic images are removed by this study's own solution of Komsa and Pasquarello's model for layered dielectrics. The single points are only of the charges that HSE06 holds. So small a cell can't show a shallow level. A layer's band edges are calculated apart, in the same functional on a k-mesh, and lined up by the potential at its inner atoms. They are the bulk material's, and lack a thin layer's confinement, though a monolayer's are those of the lone sheet. A crystal's have r²SCAN's shift from spin–orbit coupling, which nothing else has, and a glass's lie in the tails of its bands. No energy has vibrations or temperature.", "known_errors": "Against 10 measured activation energies of H₂'s reaction with dangling bonds and of the H's loss, with zero-point terms, HSE06 was 0.35 eV off on average (16% of their size). That missed our marks, but beat predicting no change between like cases. The others' mean misses were: HISS 0.36 eV (17%), r²SCAN 0.39 eV (18%). At the Si and Ge of a channel, its barriers counted from H₂ in the gas were on average 0.33 eV too low (21%), and its energies to free an H atom 0.48 eV too high (18%). Some of the measured barriers count from H₂ dissolved in the oxide, which could move that first error by 0.1 eV (6%) either way. Those are all in Si, SiGe, SiC or SiO₂, and no other material's, passivant's or step's energy was checked. r²SCAN's anharmonic X–H stretches were on average 2.6% from 12 measured ones, some of them on free surfaces. That failed our check, as it did no better between like cases than predicting no change. Against 10 measured levels of dangling bonds at Si and SiC under SiO₂, HSE06 was 0.58 eV off on average (28% of the gap). That failed our check, as it did no better between like cases than predicting no change. On Si its +1/0 levels were on average 0.31 eV too low (28%), and its 0/−1 levels 0.13 eV too high (12%). On SiC those of a C adatom over a second-layer C, which may not be the measured centre, were 2.01 eV too high (62%). Against 46 measured levels of main-group defects in bulk crystals, placed in the middle of such stacks' channels, HSE06 gave a value for 43, and was 0.13 eV off on average (7% of the gap). That missed our marks, but beat predicting no change between like cases. Against 24 measured levels of transition metals placed likewise, HSE06 was 0.18 eV off on average (13% of the gap). That passed our check. Against 9 measured levels in insulators, which are less surely assigned, HSE06 gave a value for 7, and was 0.54 eV off on average (8% of the insulator's calculated gap), mostly too low. That missed our marks, but beat predicting no change between like cases. Against 36 measured valence offsets at insulators, HSE06 was 0.73 eV off on average (36% of their size), mostly too low. That missed our marks, but beat predicting no change between like cases. HSE06's isotropic hyperfine couplings were a median of 22% from 9 measured ones. That missed our marks, but beat predicting no change between like cases. This stack's HSE06 barrier for holes from Si into amorphous SiO₂, as a mean over its interfaces, is 0.73 eV (16%) under the median of 4 laboratories' measurements. This stack's HSE06 barrier for electrons from the valence edge of Si into amorphous SiO₂, as a mean over its interfaces, is 0.51 eV (12%) under the median of 2 laboratories' measurements. A 4×4 k-mesh moved r²SCAN's formation energies of seven defects by up to 0.03 eV (about 1%) in a stack on Si that is 12 Å wide, and a Si vacancy's by 0.18 eV (about 5%) in one of 11 Å. The search for forms had one round unless the method says two, and it can miss a lower one, above all in a glass. After one round, a harder search put some charge over 0.1 eV lower in r²SCAN in 18 of 70 random defects, by 0.55 eV on average (19% of those formation energies) and up to 1.3. After two, a third round did so in 8 of 50 others, by 0.47 eV on average (23% of those formation energies) and up to 1.0. A state with fewer than two unpaired electrons had our DFT code's light search for lower electronic states, and its standard one lowered none of 180 such states. In 139 defects, VASP's r²SCAN levels on the same structures differed by 0.02 eV on average (0.8% of the first layer's HSE06 gap). In 73 cases drawn at random, a wider search from another seed found a passivated form over 0.1 eV lower in r²SCAN for 21, by up to 3.44 eV (74% of its binding energy). In 69 cases, VASP's r²SCAN binding energy on the same structures differed by 0.03 eV on average (0.5%).", "notes": ["The lone interstitial: In HSE06's charge +1 it brings the new bond O222–H258. In HSE06's charge −1 it brings the new bond Si174–H258.", "Bare: The defect may have further levels in its own layer's wider gap, since a charge whose orbital lies in the bands of Si can't be kept on it here.", "Bare: At a level outside the gap of Si, one of the two charges would in time give its carrier to those bands. It stays at the defect here, since this thin cell's gap is wider or its own atoms hold it.", "With the passivant: Other charges were tried only in r²SCAN, which gave none that HSE06 took up. This cell can't show a shallow level.", "With the passivant: The defect may have further levels in its own layer's wider gap, since a charge whose orbital lies in the bands of Si can't be kept on it here."], "conventions": "Edges, levels and orbitals count from each functional's own valence edge of Si, where that layer comes nearest to the bare defect, though a lone interstitial inside that layer counts from the edge at its own place. A built-in field makes that edge vary with depth, which moves any energy that changes the charge. A binding energy is what it takes to remove the passivant, and a reaction energy is negative where passivation gives energy off. An energy at an edge or at mid-gap has the Fermi level there in Si, and each defect in its lowest held charge. Atoms keep their numbers in the clean stack, added ones follow those, and z runs across the layers. Each near atom is at its periodic image nearest the defect, so a bond may cross the cell's edge. An IAO charge is an atom's charge in our DFT code's intrinsic atomic orbitals.", "band_edges_eV": {"HSE06": {"Si": {"valence": 0.0, "conduction": 1.13}, "amorphous SiO₂": {"valence": -3.77, "conduction": 3.71}}, "HISS": {"Si": {"valence": 0.0, "conduction": 1.41}, "amorphous SiO₂": {"valence": -4.27, "conduction": 4.27}}, "TASK": {"Si": {"valence": 0.0, "conduction": 1.0}, "amorphous SiO₂": {"valence": -3.53, "conduction": 4.96}}, "r²SCAN": {"Si": {"valence": 0.0, "conduction": 0.76}, "amorphous SiO₂": {"valence": -3.17, "conduction": 3.19}}, "G₀W₀ from HSE06, in the bulk crystal, on HSE06's scale, with no like correction to the defect's levels": {"known_error": "G₀W₀'s edges aren't shown to be better than the hybrids'. It has no vertex terms or vibrations, its gap of Si is 1.41 eV, or 26% over the 1.12 measured at room temperature, and a start from r²SCAN made seven crystals' gaps 6 to 15% narrower.", "Si": {"valence": -0.55, "conduction": 0.86}}}, "binding_energy_eV": {"against 2 free H atoms": {"with both in charge 0": {"HSE06": 5.93, "HISS": 6.16, "r²SCAN": 6.05}, "at the valence edge": {"HSE06": 5.93, "HISS": 6.16, "r²SCAN": 6.05}, "at mid-gap": {"HSE06": 5.93, "HISS": 6.16, "r²SCAN": 6.05}, "at the conduction edge": {"HSE06": 5.93, "HISS": 6.16, "r²SCAN": 6.05}}, "against 2 separate atoms of interstitial H, as found at one place 5.3 Å into the amorphous SiO₂": {"at the valence edge, where HSE06 gives that the charge +1": {"HSE06": 3.16, "r²SCAN": 3.78}, "at mid-gap, where HSE06 gives that the charge +1": {"HSE06": 4.29, "r²SCAN": 4.54}, "at the conduction edge, where HSE06 gives that the charge −1": {"HSE06": 4.55, "r²SCAN": 4.53}}}, "reaction_energy_at_mid-gap_eV": {"exchanging atoms with H₂ molecules": {"HSE06": -1.4, "HISS": -1.64, "r²SCAN": -1.38}}, "effect on the gap of Si": {"bare, it is neutral across the gap; with the passivant, it is neutral across the gap": ["HSE06", "HISS", "r²SCAN"]}, "lowest_held_charges_as_the_Fermi_level_rises_through_that_gap": {"bare": {"HSE06": ["0"], "HISS": ["0"], "TASK": ["0"], "r²SCAN": ["0"]}, "passivated": {"HSE06": ["0"], "HISS": ["0"], "r²SCAN": ["0"]}}, "charge_transition_levels_eV": {"bare": {"+2/+1, which are never the lowest together in HSE06": {"HSE06": 0.5, "HISS": 0.67, "TASK": 0.07, "r²SCAN": 0.18}, "+2/0": {"HSE06": -0.57, "HISS": -0.38, "TASK": -1.01, "r²SCAN": -0.87}, "+1/0, which are never the lowest together in HSE06": {"HSE06": -1.64, "HISS": -1.43, "TASK": -2.09, "r²SCAN": -1.92}}, "passivated": "No deep level was found."}, "agreement_of_the_functionals": {"spread_of_the_binding_energy_at_mid-gap": "0.23 eV, or 4% of HSE06's binding energy", "all_give_the_reaction_with_the_elements_one_sign": true, "all_give_one_effect_on_the_gap": true}, "bare_at_mid-gap_in_HSE06": [{"charge": "0", "net_spin_moment_mu_B": 0, "atoms": [{"atom": "Si148", "bonds_angstrom": {"O218": 1.607, "O230": 1.642, "O248": 1.646, "Si2": 2.486}, "bond_angles_degrees": [101.9, 104.9, 106.0, 107.1, 107.9, 127.0], "iao_charge": 1.4, "iao_charge_in_the_clean_stack": 1.85}, {"atom": "Si2", "bonds_angstrom": {"O210": 1.638, "O247": 1.649, "O246": 1.651, "Si148": 2.486}, "bond_angles_degrees": [99.2, 104.4, 106.5, 108.6, 110.1, 127.3], "iao_charge": 1.39, "iao_charge_in_the_clean_stack": 1.84}], "distances_across_the_defect_angstrom": {"Si148–Si2": 2.49}, "new_bonds_angstrom": {"Si2–Si148": 2.49}, "largest_move_of_a_host_atom_angstrom": {"within 5 Å": 0.44, "beyond": 0.18}, "localised_orbitals": [{"eV": -2.85, "spin": "both", "filling": 1.0, "share_on_the_near_atoms": 0.66, "largest_shares": {"Si2": 0.17, "Si148": 0.17, "O210": 0.09, "O218": 0.06}}], "included_correction_for_periodic_images_eV": 0.0}], "passivated_in_HSE06": [{"charge": "0", "net_spin_moment_mu_B": 0, "atoms": [{"atom": "H258", "bonds_angstrom": {"Si148": 1.458}, "iao_charge": -0.19}, {"atom": "H259", "bonds_angstrom": {"Si2": 1.463}, "iao_charge": -0.17}, {"atom": "Si148", "bonds_angstrom": {"H258": 1.458, "O218": 1.612, "O248": 1.619, "O230": 1.62}, "bond_angles_degrees": [103.8, 105.5, 108.7, 110.6, 113.9, 114.5], "iao_charge": 1.59, "iao_charge_in_the_clean_stack": 1.85}, {"atom": "Si2", "bonds_angstrom": {"H259": 1.463, "O246": 1.632, "O210": 1.633, "O247": 1.636}, "bond_angles_degrees": [107.3, 108.6, 109.1, 109.6, 109.7, 112.5], "iao_charge": 1.58, "iao_charge_in_the_clean_stack": 1.84}], "distances_across_the_defect_angstrom": {"Si148–Si2": 4.5}, "new_bonds_angstrom": {"Si2–H259": 1.46, "Si148–H258": 1.46}, "largest_move_of_a_host_atom_angstrom": {"within 5 Å": 1.31, "beyond": 0.2}, "included_correction_for_periodic_images_eV": 0.0, "near_atoms_angstrom": {"Si148": [1.03, -0.49, 1.11], "O218": [1.6, 0.2, -0.22], "H259": [-0.98, 0.5, -1.32], "O248": [-0.1, 0.48, 1.75], "O230": [0.47, -1.92, 0.6], "Si2": [-1.92, -0.11, -2.27], "H258": [2.03, -0.67, 2.16], "O210": [-2.54, -1.47, -1.62], "O231": [-3.4, 1.23, 0.61], "O247": [-1.13, -0.5, -3.65], "Si167": [-3.04, -2.36, -0.37], "O182": [-3.8, -1.37, 0.65], "O246": [-3.06, 1.01, -2.6], "O184": [4.25, -1.16, 1.17], "Si3": [4.72, 0.34, 0.77], "O177": [4.22, 1.49, 1.8], "O249": [3.46, -3.51, 2.41], "Si160": [4.43, -2.18, 2.43], "O208": [4.01, -1.32, 3.71], "O185": [3.86, 1.25, 4.35], "Si149": [4.19, -0.26, 4.9]}}], "hydrogen's_vibrations_in_r²SCAN": {"charge": "0", "stretches_with_only_that_bond's_atoms_moving_per_cm": [{"bond": "Si2–H259", "length_angstrom": 1.463, "with_H": {"harmonic": 2328, "anharmonic_fundamental": 2265}, "with_D": {"harmonic": 1675, "anharmonic_fundamental": 1642}}], "harmonic_modes_of_its_H_with_all_other_atoms_held_per_cm": [800, 827, 851, 907, 2290, 2325], "their_zero_point_energy_eV": {"H": 0.496, "D": 0.351}}, "higher_forms_with_the_passivant": {"charge 0": {"r²SCAN": [{"eV_higher": 0.54, "net_spin_moment_mu_B": 0, "new_bonds_angstrom": {"Si2–H258": 1.46, "Si148–H259": 1.46}}, {"eV_higher": 3.08, "net_spin_moment_mu_B": 0, "new_bonds_angstrom": {"Si2–H259": 1.45, "O248–H258": 0.97}}]}}, "run_times": ["r²SCAN relaxation in our DFT code, 46 runs (256 to 258 atoms): 65 to 1,785 s each on 16 vCPUs (AMD EPYC, AMD EPYC 9755, Intel Xeon).", "search of the defect's forms with the learned potential PET-MAD, 6 runs (256 to 258 atoms): 174 to 424 s each on 16 vCPUs (AMD EPYC, Intel Xeon).", "r²SCAN single point with a search for lower states in our DFT code, 7 runs (256 to 258 atoms): 101 to 580 s each on 16 vCPUs (AMD EPYC, Intel Xeon).", "r²SCAN rough single points on the proposed forms in our DFT code, 14 runs (256 to 258 atoms): 38 to 233 s each on 16 vCPUs (AMD EPYC, AMD EPYC 9755, Intel Xeon, Intel Xeon 6975P-C).", "relaxations with a learned potential, and not DFT, 14 runs (256 to 258 atoms): 6 to 12 s each on one shared H100.", "HSE06 relaxation in our DFT code, 4 runs (256 to 257 atoms): 21 to 27 s each on one H200.", "HSE06 single point with a search for lower states in our DFT code, 4 runs (256 to 257 atoms): 33 to 61 s each on one H200.", "HISS single point with a search for lower states in our DFT code, 4 runs (256 to 257 atoms): 46 to 62 s each on one H200.", "TASK single point with a search for lower states in our DFT code, 4 runs (256 to 257 atoms): 102 to 232 s each on 16 vCPUs (AMD EPYC).", "r²SCAN relaxation in our DFT code, 17 runs (258 atoms): 11 to 34 s each on one H100.", "r²SCAN single point with a search for lower states in our DFT code (258 atoms): 11 s on one H100.", "HSE06 relaxation in our DFT code (258 atoms): 17 s on one H100.", "HSE06 single point with a search for lower states in our DFT code (258 atoms): 35 s on one H100.", "HISS single point with a search for lower states in our DFT code (258 atoms): 49 s on one H100.", "r²SCAN displacements of hydrogen in our DFT code (258 atoms): 900 s on 16 vCPUs (AMD EPYC 9755).", "HSE06 relaxation in our DFT code, 3 runs (258 atoms): 273 to 689 s each on 16 vCPUs (AMD EPYC, Intel Xeon).", "HSE06 single point with a search for lower states in our DFT code, 3 runs (258 atoms): 560 to 1,209 s each on 32 vCPUs (AMD EPYC, Intel Xeon)."]}